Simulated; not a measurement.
{"formula": "HfCoSn", "space_group": "P-62m", "property": "magnetic ground state among collinear orders", "method": {"name": "r²SCAN", "program": "dft", "known_error": "On metals of V to Ni other than oxides and halides in our tests, it told rightly whether a magnet has a net moment or is an antiferromagnet in 82 of 96, made strong magnets' net moments 14% too large on average, and gave moments to 13 of 22 that have no magnetic order."}, "notes": ["The moments are spins alone, and a site's is that within a sphere whose radius is about 0.4 of its atom's shortest bond.", "A label such as Co2 counts that element's sites, in the structure's order.", "The values with spin–orbit coupling rest on a further run, with no atom moved and the spins started along c. All the others leave it out.", "r²SCAN puts the magnetic metals Cr, Fe and Co too low in energy beside many of their compounds, so one that has been made can seem unstable, most of all where that element is among its competing phases.", "r²SCAN can give a metal moments that are too large, or that the real one lacks, and can choose the wrong order."], "caution": "Some of these results are doubtful; see the notes after them.", "values": {"magnetic_order": "antiferromagnetic", "kind_of_order_is_decided_in_this_method": true, "net_moment_μB_per_formula_unit": 0.0, "site_moments_μB": {"Co2": [1.24, -1.24]}, "with_spin_orbit": {"sizes_of_spin_moments_μB": {"Co": {"from": 0.0, "to": 1.24}}}, "without_it_on_the_same_k_points": {"sizes_of_spin_moments_μB": {"Co": {"from": 0.0, "to": 1.25}}}, "list_of_orders": [{"order": "the ground state's order (spins opposed in none of the Co2–Co2 pairs at 3.54 Å and all at 4.10 Å)", "energy_meV_per_magnetic_atom": -72}, {"order": "spins opposed in none of the Co2–Co2 pairs at 3.54 Å and 2/3 at 4.10 Å", "energy_meV_per_magnetic_atom": -47}, {"order": "spins opposed in half of the Co2–Co2 pairs at 3.54 Å and all at 4.10 Å", "energy_meV_per_magnetic_atom": -42}, {"order": "spins opposed in half of the Co2–Co2 pairs at 3.54 Å and 2/3 at 4.10 Å", "energy_meV_per_magnetic_atom": -35}, {"order": "parallel spins (0.9 μB on Co)", "energy_meV_per_magnetic_atom": 0}, {"order": "spins opposed in all of the Co2–Co2 pairs at 3.54 Å and all at 4.10 Å (0.9 μB on Co)", "energy_meV_per_magnetic_atom": 37}]}, "structure": {"cell": {"a": 7.109, "c": 3.543}, "sites": [["Hf", "3f", 0.3942, 0, 0], ["Co", "1a", 0, 0, 0], ["Co", "2d", "1/3", "2/3", 0.5], ["Sn", "3g", 0.7349, 0, 0.5]], "relaxed_in": "r²SCAN", "starting_structure": "a calculated one from the Materials Project"}, "ground_state": {"method": "r²SCAN", "program": "dft", "energy_above_hull_meV_per_atom": 13}, "notes_on_the_results": {"notes": ["By their coarse meshes of k-points, the list's energies can be several meV off.", "The crystal's relaxation began in space group P-62c with 18 atoms in the primitive cell, and ended within 0.03 Å of the higher symmetry of space group P-62m.", "Spins are parallel out to 3.54 Å, and opposed in all of the Co2–Co2 pairs at 4.10 Å and in all at 5.42 Å. The spins form alternating (100) layers, 2.0 to 4.1 Å apart.", "This is the lowest state found from 14 collinear starts. The list's distances and energies, per magnetic atom, are from rougher runs with fewer k-points, on the structure relaxed from parallel spins. With the two compared states relaxed and with the full k-points, this state lies 73 meV per magnetic atom below parallel spins. The list leaves out further states, from −25 up. The atoms that count as magnetic here are 2/3 of the Co."]}}